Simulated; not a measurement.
{"material": "A free film of rutile (P4₂/mnm) TiO2 with (001) faces, 10 layers of cations thick, in a 2×2 cell, at its crystal's own lattice, with 4 × (H2O taken up) on each face of the cell", "series": ["A free film of rutile (P4₂/mnm) TiO2 with (001) faces, 10 layers of cations thick, in a 2×2 cell, at its crystal's own lattice, with n × (H2O taken up) on each face of the cell. What changes is the number n.", "A free film of rutile (P4₂/mnm) TiO2 with (001) faces, 10 layers of cations thick, in a 2×2 cell, at its crystal's own lattice, with both faces ended alike. What changes is the ending.", "A free film of a compound in the phase rutile (P4₂/mnm) with (001) faces, 10 layers of cations thick, in a 2×2 cell, at its crystal's own lattice, with 4 × (H2O taken up) on each face of the cell. What changes is the compound."], "method": "Plane-wave PAW DFT in VASP 6.6.1, with static nuclei and a 600 eV cutoff, on a neutral periodic film of Ti40O88H16 with 14 Å of vacuum and a dipole correction. It was cut from the crystal's r²SCAN+rVV10 structure (indexed on a cell of 4.584, 4.584 and 2.951 Å at 90.0°, 90.0° and 90.0°), with a face of 9.168 × 9.168 Å at 90.0°. Energies are on a 1×1 k-mesh that is shifted off Γ. Levels are on a 2×2 one with Γ, which can miss a band's edge, and so are HSE06's energies, as differences from r²SCAN+rVV10's. One-shot HSE06 is HSE06's energy and levels on r²SCAN+rVV10's orbitals, without self-consistency. There is no vibrational energy, substrate or electrode. The learned potential PET-MAD, with an electrostatic term of ours, relaxed 856 arrangements of a face on 1 cut of the crystal, with the inside held, and then 48 whole films. It also relaxed 8 starts made from the forms that like films take at another thickness or strain, in a smaller cell or in a like compound. With steps from PET-MAD, r²SCAN+rVV10 relaxed 6 structures, and this is the lowest that keeps the phase. The others ended +0.12, +0.16, +0.19, +0.20 and +0.34 eV from it. No larger cell was searched, and no other phase unless this film or a like one fell into it. Its cations were cut only as they can be in the face's smallest cell. Every atom was free, with no symmetry. The other functionals' values are single points on that structure and on its crystal's. By our own marks, a film keeps its phase if at most a twentieth of its middle layers' bonds break, as few are new, and as vectors they lie within 0.35 Å of the crystal's on average. A bond that moves by over 1.2 Å counts as broken.", "known_errors": ["r²SCAN+rVV10's adsorption energies of water, with no vibrations, against 10 heats measured on oxides' powders: 39% off on average (our mark is 25%), and 10 are too large in size; the changes between them are 59% off (mark 50%), and 26 of 33 go the right way. This missed our marks.", "r²SCAN+rVV10's adsorption energies of water and ammonia, with no vibrations, against 6 from thermal desorption off single faces of TiO2 and MgO: 24% off on average (our mark is 25%), and 5 are too large in size; the changes between them are 40% off (mark 50%), and 6 of 6 go the right way. This met our marks.", "r²SCAN+rVV10's surface energies with water, against 7 measured on powders: 62% off on average (our mark is 25%), and 0 are too large in size; the changes between them are 92% off (mark 50%), and 13 of 17 go the right way. This missed our marks.", "The crystals' ionisation energies in HSE06, one-shot or self-consistent, against 9 from photoemission on oxides and GaN: 7% off on average (our mark is 10%), and 3 are too large in size; the changes between them are 71% off (mark 50%), and 24 of 27 go the right way. This missed our marks.", "A search with twice the effort, from another seed, found a lower form, by over 0.02 J/m², in 3 of 34 films with an ending or moved ions that keep their phase. The largest gain was 0.09 J/m², or 8% of their mean surface energy.", "The records give the forms so found, but a film with no such start may have missed as much.", "With hydrogen on the faces, the levels depend on which of several nearly tied arrangements is lowest. In 33 of our first 94 watered films with several forms, those within 0.1 eV of each other differed by over 0.5 eV in the vacuum's step, and by up to 1.9 eV, or 30% of an ionisation energy.", "In PBEsol, Quantum ESPRESSO's energies for each area differ from VASP's by 1.1% on average, in 82 of our bare films.", "On average over the 83 of our bare TiO2 films that had both, one-shot HSE06 differs from self-consistent HSE06 by 1.2% in the energy for each area, -0.04 eV (-0.4%) in the ionisation energy and +0.40 eV (+10.1%) in the gap.", "All these functionals put the anatase, brookite and α-PbO₂-type crystals under rutile, but calorimetry has the first two 27 and 7 meV per cation over it (Ranade et al., 2002), so comparisons of TiO2's phases are biased against rutile."], "thickness_at_the_crystal's_density_nm": 1.48, "r²SCAN+rVV10_phase": "Of the 144 bonds that its middle has as cut, it has broken 0, and it has made 0 new. As vectors they lie 0.12 Å from the crystal's. The coordination there is 5.8. So it keeps its phase.", "energies": {"about": "The film's energy over that of its crystal and the gases, for the area of its two faces, so it's their mean. The cell takes up 8 H2O, as free molecules at 0 K.", "surface_energy_J_per_m2": {"r²SCAN+rVV10": 0.469, "r²SCAN": 0.348, "PBEsol": 0.286, "LDA": 0.233, "one-shot HSE06": 0.326, "spread_as_percent_of_the_main_value": 50}, "the_compound's_usual_phase": "rutile (P4₂/mnm)", "the_film's_energy_over_that_phase's_crystal_and_the_gases_meV_per_cation": {"r²SCAN+rVV10": 123.1, "r²SCAN": 91.3, "PBEsol": 74.9, "LDA": 61.2, "one-shot HSE06": 85.6}, "coverage": "4.76 × (H2O taken up) per nm²", "energy_of_the_change_from_the_bare_film_eV": {"for": "each (H2O taken up)", "r²SCAN+rVV10": -1.574, "r²SCAN": -1.425, "PBEsol": -1.347, "LDA": -1.777, "one-shot HSE06": -1.297, "methods_agree_on_the_sign": "yes"}}, "r²SCAN+rVV10_stress": {"about": "The film's stress beyond its crystal's, as the mean of its two faces. It's positive where a face would shrink, and x is along the cell's first axis.", "surface_stress_N_per_m": {"xx": -0.84, "yy": -0.84, "xy": -0.01}}, "levels_eV": {"the_top's_vacuum_over_the_bottom's": {"r²SCAN+rVV10": -0.01, "r²SCAN": -0.01, "PBEsol": -0.01, "LDA": -0.01}, "about_the_edges": "Against the vacuum beside each face. The film's own edges are its last filled and first empty levels, wherever in the film they lie. The crystal's edges are those of the bulk, placed by the mean potential at the middle layers' cations, so they leave out surface states and confinement.", "the_film's_own_edges": {"r²SCAN+rVV10": {"top": {"ionisation_energy": 6.72, "electron_affinity": 4.2}, "bottom": {"ionisation_energy": 6.73, "electron_affinity": 4.21}, "gap": 2.52}, "one-shot HSE06": {"top": {"ionisation_energy": 7.41, "electron_affinity": 3.31}, "bottom": {"ionisation_energy": 7.43, "electron_affinity": 3.32}, "gap": 4.11}}, "the_crystal's_edges": {"r²SCAN+rVV10": {"top": {"ionisation_energy": 6.58, "electron_affinity": 4.37}, "bottom": {"ionisation_energy": 6.6, "electron_affinity": 4.38}, "gap": 2.22}, "one-shot HSE06": {"top": {"ionisation_energy": 7.26, "electron_affinity": 3.45}, "bottom": {"ionisation_energy": 7.28, "electron_affinity": 3.46}, "gap": 3.82}}, "change_in_the_crystal's_ionisation_energy_from_the_bare_film_as_the_faces'_mean": {"r²SCAN+rVV10": 0.63, "one-shot HSE06": 0.63, "methods_agree_on_the_sign": "yes"}}, "r²SCAN+rVV10_structure": {"about": "Coordinations are Hoppe's effective ones, with their weighted bond lengths. An anion's charge is Bader's, with its hydrogens'. A face's anions are those down to 1.2 Å under its outer layer of cations.", "space_group_within_0.05_A": "P1", "its_cut_leaves_two_like_faces": true, "the_crystal": {"coordination": 6.0, "bond_A": 1.954, "bader_charge_e": 2.37, "anions": ["16 O on 3 cations at 1.95 Å, -1.18 e"]}, "layers_of_cations_from_the_top": {"coordination": [4.7, 5.3, 5.7, 5.8, 5.8, 5.8, 5.8, 5.7, 5.3, 4.6], "bond_A": [1.876, 1.934, 1.942, 1.948, 1.948, 1.948, 1.948, 1.942, 1.934, 1.875], "bader_charge_e": [2.3, 2.35, 2.36, 2.36, 2.36, 2.36, 2.36, 2.35, 2.35, 2.3]}, "spacings_between_them_A": [1.219, 1.712, 1.274, 1.671, 1.291, 1.672, 1.272, 1.715, 1.216], "their_changes_from_the_crystal's_percent": [-17.4, 16.1, -13.7, 13.3, -12.5, 13.4, -13.8, 16.2, -17.6], "each_face's_anions_and_any_foreign_ones_inside": {"top": ["4 O on 2 cations at 1.82 Å, -1.08 e", "4 OH on 1 cation at 1.88 Å, -0.60 e", "4 OH on 2 cations at 2.02 Å, -0.64 e"], "bottom": ["4 O on 2 cations at 1.82 Å, -1.08 e", "4 OH on 1 cation at 1.88 Å, -0.60 e", "4 OH on 2 cations at 2.02 Å, -0.64 e"]}, "cell_A": [[9.168, 0.0, 0.0], [0.0, 9.168, 0.0], [0.0, 0.0, 30.9]], "fractional_positions": {"H": "0.8195 0.4317 0.7742; 0.3195 0.9317 0.7742; 0.0679 0.1805 0.7741; 0.5679 0.6805 0.7741; 0.6087 0.4633 0.7401; 0.1087 0.9633 0.7401; 0.0364 0.3911 0.7401; 0.5364 0.8911 0.7401; 0.7135 0.6401 0.2600; 0.2135 0.1401 0.2600; 0.6398 0.2139 0.2599; 0.1398 0.7139 0.2599; 0.9298 0.6813 0.2259; 0.4298 0.1813 0.2259; 0.6808 0.4300 0.2258; 0.1808 0.9300 0.2258", "O": "0.8529 0.3402 0.7622; 0.3529 0.8402 0.7622; 0.1595 0.1471 0.7622; 0.6595 0.6471 0.7622; 0.5976 0.3897 0.7173; 0.0976 0.8897 0.7173; 0.1101 0.4023 0.7173; 0.6101 0.9023 0.7173; 0.9036 0.6099 0.7138; 0.4036 0.1099 0.7138; 0.8900 0.0961 0.7138; 0.3900 0.5962 0.7138; 0.6534 0.1607 0.6675; 0.1534 0.6607 0.6675; 0.3390 0.3465 0.6674; 0.8389 0.8465 0.6674; 0.8565 0.3539 0.6665; 0.3565 0.8539 0.6665; 0.1457 0.1435 0.6664; 0.6457 0.6435 0.6664; 0.9039 0.6014 0.6203; 0.4039 0.1014 0.6203; 0.3985 0.5956 0.6203; 0.8985 0.0956 0.6203; 0.5953 0.3998 0.6197; 0.0953 0.8998 0.6197; 0.0996 0.4049 0.6196; 0.5996 0.9049 0.6196; 0.8481 0.3492 0.5717; 0.3481 0.8492 0.5717; 0.1505 0.1517 0.5717; 0.6505 0.6517 0.5717; 0.3467 0.3474 0.5713; 0.8467 0.8474 0.5713; 0.1524 0.6529 0.5713; 0.6524 0.1529 0.5713; 0.0977 0.9019 0.5242; 0.5977 0.4019 0.5242; 0.0977 0.4022 0.5242; 0.5977 0.9022 0.5242; 0.4016 0.5981 0.5242; 0.9016 0.0981 0.5242; 0.4016 0.0983 0.5242; 0.9016 0.5983 0.5242; 0.3478 0.8481 0.4759; 0.8478 0.3481 0.4759; 0.3477 0.3481 0.4759; 0.8477 0.8481 0.4759; 0.1516 0.1520 0.4758; 0.6516 0.6520 0.4758; 0.1518 0.6521 0.4758; 0.6518 0.1521 0.4758; 0.0970 0.4028 0.4287; 0.5970 0.9028 0.4287; 0.4023 0.5973 0.4287; 0.9023 0.0973 0.4287; 0.0986 0.9015 0.4283; 0.5986 0.4015 0.4283; 0.4012 0.0990 0.4283; 0.9012 0.5990 0.4283; 0.1544 0.6499 0.3804; 0.6544 0.1499 0.3804; 0.1492 0.1544 0.3804; 0.6492 0.6544 0.3804; 0.8452 0.8510 0.3798; 0.3452 0.3510 0.3798; 0.3509 0.8458 0.3797; 0.8509 0.3458 0.3797; 0.8929 0.6036 0.3335; 0.3929 0.1036 0.3335; 0.1032 0.8930 0.3335; 0.6032 0.3930 0.3335; 0.5959 0.9103 0.3325; 0.0959 0.4103 0.3325; 0.9098 0.0962 0.3325; 0.4098 0.5962 0.3325; 0.8458 0.8592 0.2862; 0.3458 0.3592 0.2862; 0.3589 0.8462 0.2862; 0.8589 0.3462 0.2862; 0.6396 0.6519 0.2827; 0.1396 0.1519 0.2827; 0.6516 0.1399 0.2827; 0.1516 0.6399 0.2827; 0.8964 0.5899 0.2378; 0.3964 0.0898 0.2378; 0.5894 0.3966 0.2378; 0.0894 0.8966 0.2378", "Ti": "0.7753 0.2612 0.7111; 0.2753 0.7612 0.7111; 0.2385 0.2246 0.7111; 0.7385 0.7246 0.7111; 0.9785 0.9947 0.6716; 0.4785 0.4947 0.6716; 0.0049 0.5214 0.6716; 0.5049 0.0214 0.6716; 0.2455 0.2565 0.6162; 0.7455 0.7565 0.6162; 0.7445 0.2527 0.6162; 0.2445 0.7527 0.6162; 0.0014 0.0017 0.5750; 0.5014 0.5017 0.5750; 0.9961 0.4997 0.5750; 0.4962 0.9997 0.5750; 0.7514 0.7501 0.5209; 0.2514 0.2501 0.5209; 0.2484 0.7490 0.5209; 0.7484 0.2490 0.5209; 0.9995 0.0009 0.4792; 0.4995 0.5009 0.4792; 0.0009 0.4977 0.4791; 0.5009 0.9977 0.4791; 0.7518 0.7472 0.4250; 0.2518 0.2472 0.4250; 0.2486 0.7531 0.4250; 0.7486 0.2531 0.4250; 0.5013 0.5055 0.3839; 0.0013 0.0055 0.3839; 0.5060 0.0030 0.3838; 0.0060 0.5030 0.3838; 0.7443 0.7707 0.3284; 0.2443 0.2707 0.3284; 0.2704 0.7448 0.3283; 0.7704 0.2448 0.3283; 0.0106 0.9744 0.2890; 0.5106 0.4744 0.2890; 0.9742 0.5109 0.2890; 0.4742 0.0109 0.2890"}}, "run_times": ["a search of the faces with the learned potential PET-MAD, 5 runs (30 to 144 atoms): 91 to 1,401 s each on 16 vCPUs (AMD EPYC, Intel Xeon).", "relaxations with the learned potential PET-MAD, 3 runs (144 atoms): 67 to 333 s each on 8 vCPUs (AMD EPYC).", "a film's PBEsol single point in Quantum ESPRESSO (30 atoms): 217 s on 16 vCPUs (AMD EPYC).", "a crystal's PBEsol single point in Quantum ESPRESSO (6 atoms): 32 s on 8 vCPUs (AMD EPYC)."]}